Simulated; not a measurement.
{"formula": "(H3O)Zr2(PO4)3", "space_group": "C2", "property": "relaxed structure and formation energy", "method": {"name": "r²SCAN", "program": "dft", "known_error": "On oxides and halides in our tests, it missed measured formation enthalpies by 0.07 eV per atom and volumes by 1% on average. Its competing phases and elements may have used any of our builds. Put on one zero, their energies agreed within 0.13 meV per atom in nine of ten, but about one magnetic run in fifty ended in another state."}, "notes": ["The hull is built from a list of measured and predicted phases of these elements, in the same method. Most of those were relaxed by a learned potential and then loosely by DFT, which in a few left the potential's cell as it was.", "In our tests the cohesive energies of 22 transition metals missed by 0.4 eV per atom on average, and a compound carries its elements' errors in proportion.", "A label such as Zr1 counts that element's sites, in the structure's order.", "The gap in r²SCAN is typically 20 to 30% too narrow, by our tests."], "structure": {"cell": {"a": 15.258, "b": 8.802, "c": 9.42, "beta": 123.02}, "sites": [["Zr", "4c", 0.0976, 0, 0.3038], ["Zr", "4c", 0.1024, 0.5018, 0.8054], ["H", "4c", 0.1819, 0.4255, 0.1539], ["H", "4c", 0.2099, 0.8874, 0.6398], ["H", "4c", 0.2289, 0.0559, 0.7281], ["P", "2a", 0, 0.2901, 0], ["P", "2b", 0, 0.2096, 0.5], ["P", "4c", 0.1421, 0.8552, 0.0017], ["P", "4c", 0.1426, 0.6376, 0.4965], ["O", "4c", 0.0542, 0.5702, 0.3306], ["O", "4c", 0.0553, 0.9317, 0.838], ["O", "4c", 0.0631, 0.1941, 0.1597], ["O", "4c", 0.0634, 0.3088, 0.6582], ["O", "4c", 0.0749, 0.1096, 0.479], ["O", "4c", 0.0782, 0.3906, 0.9867], ["O", "4c", 0.1221, 0.8761, 0.1434], ["O", "4c", 0.1238, 0.6185, 0.6393], ["O", "4c", 0.1458, 0.6856, 0.9695], ["O", "4c", 0.1493, 0.8116, 0.4752], ["O", "4c", 0.2426, 0.9484, 0.7519], ["O", "4c", 0.2467, 0.5661, 0.5469], ["O", "4c", 0.2468, 0.9291, 0.0576]], "relaxed_in": "r²SCAN", "before_relaxation": {"source": "a calculated one from the Materials Project", "space_group": "P1", "cell": {"a": 8.889, "b": 8.901, "c": 9.437, "alpha": 62.89, "beta": 62.29, "gamma": 60.35}, "sites": [["Zr", "1a", 0, 0, 0], ["Zr", "1a", 0.2004, 0.2148, 0.3909], ["Zr", "1a", 0.495, 0.5085, 0.4999], ["Zr", "1a", 0.702, 0.7056, 0.8903], ["H", "1a", 0.2884, 0.3694, 0.9265], ["H", "1a", 0.4121, 0.3226, 0.0464], ["H", "1a", 0.5124, 0.3111, 0.8338], ["H", "1a", 0.8079, 0.8416, 0.4135], ["H", "1a", 0.8457, 0.8969, 0.5398], ["H", "1a", 0.9991, 0.8812, 0.337], ["P", "1a", 0.1049, 0.3873, 0.7043], ["P", "1a", 0.3159, 0.8928, 0.1972], ["P", "1a", 0.3892, 0.8277, 0.6899], ["P", "1a", 0.6013, 0.3207, 0.1926], ["P", "1a", 0.815, 0.1036, 0.6929], ["P", "1a", 0.8879, 0.607, 0.198], ["O", "1a", 0.0574, 0.4368, 0.2274], ["O", "1a", 0.0938, 0.214, 0.8518], ["O", "1a", 0.1217, 0.3674, 0.5426], ["O", "1a", 0.1364, 0.9253, 0.1754], ["O", "1a", 0.2217, 0.848, 0.8485], ["O", "1a", 0.2724, 0.4222, 0.6755], ["O", "1a", 0.285, 0.0545, 0.2405], ["O", "1a", 0.3473, 0.7189, 0.3447], ["O", "1a", 0.3586, 0.0021, 0.5425], ["O", "1a", 0.4003, 0.3617, 0.9298], ["O", "1a", 0.4185, 0.6697, 0.641], ["O", "1a", 0.4329, 0.2894, 0.2128], ["O", "1a", 0.4747, 0.8725, 0.0354], ["O", "1a", 0.5589, 0.7869, 0.7274], ["O", "1a", 0.5772, 0.3411, 0.3559], ["O", "1a", 0.6111, 0.4933, 0.0452], ["O", "1a", 0.6415, 0.277, 0.6742], ["O", "1a", 0.7216, 0.5843, 0.3537], ["O", "1a", 0.7736, 0.1575, 0.1519], ["O", "1a", 0.7857, 0.9383, 0.7069], ["O", "1a", 0.8419, 0.0732, 0.8549], ["O", "1a", 0.8553, 0.6315, 0.0405], ["O", "1a", 0.8991, 0.8397, 0.4452], ["O", "1a", 0.9157, 0.7778, 0.1716], ["O", "1a", 0.93, 0.547, 0.7491], ["O", "1a", 0.9778, 0.1305, 0.5375]]}}, "values": {"formation_energy_eV_per_atom": -2.542, "energy_above_hull_meV_per_atom": 2, "cohesive_energy_eV_per_atom": 5.66, "band_gap_eV": 5.04, "gap_is_direct": false, "least_direct_gap_eV": 5.12, "density_g_per_cm3": 3.05, "volume_Å3_per_atom": 12.63, "magnetic_order": "none", "dimensions_of_bonding": 3, "is_polar": true, "nearest_neighbours_Å": {"H–O": 0.97, "P–O": 1.52, "Zr–O": 2.03}, "neighbours": {"Zr1 and Zr2": "6 O at 2.03 to 2.17 Å [ZrO₆ octahedron, angles 84 to 95°]", "H1": "1 O at 1.02 Å, facing 1 O at 1.54 Å (O–H···O 167°)", "H2": "1 O at 1.04 Å, facing 1 O at 1.46 Å (O–H···O 172°)", "H3": "1 O at 0.97 Å, facing 1 O at 2.29 Å (O–H···O 114°)", "P1, P2, P3 and P4": "4 O at 1.52 to 1.55 Å", "O1, O2, O3, O4, O5, O7, O8, O9, O12 and O13": "1 P at 1.52 to 1.54 Å and 1 Zr at 2.03 to 2.10 Å (P–O–Zr 145 to 164°)", "O6 and O10": "1 H at 1.46 to 1.54 Å (bonded to another atom), 1 P at 1.54 to 1.55 Å and 1 Zr at 2.14 to 2.17 Å (P–O–Zr 143 to 147°)", "O11": "3 H (1 at 0.97, 1 at 1.02 and 1 at 1.04 Å)"}, "lowest_mixture_of_other_formulas": [{"formula": "Zr(HPO4)2·H2O", "space_group": "P2_1/c", "share_of_atoms": 0.571, "formation_energy_eV_per_atom": -2.185, "structure_is_from": "the Materials Project"}, {"formula": "Zr2O(PO4)2", "space_group": "Cmce", "share_of_atoms": 0.309, "formation_energy_eV_per_atom": -3.089, "structure_is_from": "the Materials Project"}, {"formula": "ZrP2O7", "space_group": "P2_1/c", "share_of_atoms": 0.119, "formation_energy_eV_per_atom": -2.859, "structure_is_by_analogy": true}], "energy_above_that_mixture_meV_per_atom": 2}, "notes_on_the_results": {"notes": ["DFT reaches this structure both by itself and after a learned potential has taken the relaxation's first steps. No distortion of lower symmetry was looked for, except any that an order of spins or orbitals brings, so the crystal may be unstable against one.", "The crystal's relaxation began in space group P1 with 42 atoms in the primitive cell, and ended within 0.03 Å of the higher symmetry of space group C2.", "Through its 6 O, each Zr shares corners with 6 P. Through its 4 O, each P shares corners with 4 Zr.", "The formation energy is relative to ω-Zr (lower in r²SCAN than its usual form), H₂ molecules, black P (measured enthalpies usually start from red P or else from white P, which lies higher) and O₂ molecules.", "No other structure of this formula was found to lie lower.", "No moments survive from a start with parallel spins.", "The band gap is indirect, from Γ to the zone-boundary point k = (1, 0, 0). The least direct gap lies at Γ. Here k is in the reciprocal axes of the conventional cell."]}, "run_times": {"relaxation_and_ground_state": ["The learned potential PET-MAD, first guess at the structure, which DFT may not use (42 atoms): 46 s on 4 vCPUs (AMD EPYC).", "r²SCAN single point, 2 runs (42 atoms, 3×3×3 k-mesh, spin-polarised): 54 s to 1.7 min each on 4 vCPUs.", "r²SCAN relaxation, 2 runs (42 atoms): 33 s (12 k-points, 6 steps) and 1.8 min (3×3×3 k-mesh, 9 steps) on 4 vCPUs.", "r²SCAN relaxation (42 atoms, 100 k-points, 2 steps): 42 s on 16 vCPUs (AMD EPYC).", "r²SCAN single point with band energies (42 atoms, 3×3×3 k-mesh, bands at 120 k-points): 5 s on one H100 GPU.", "r²SCAN single point with band energies, 2 runs (42 atoms, 3×3×3 k-mesh): 47 s (bands at 15 k-points) and 66 s (bands at 29 k-points) on 4 vCPUs (Intel Xeon 6975P-C).", "Together these used 42 vCPU-minutes and 5 s of an H100."]}}